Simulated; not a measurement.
{"formula": "Ca2V3O8", "space_group": "C2/m", "property": "effective masses", "method": {"name": "r²SCAN+U without spin–orbit coupling or phonons, as the bare bands' conductivity masses, averaged over each edge's carriers at 300 K", "program": "The DFT code and BoltzTraP2 26.3.1"}, "notes": ["A carrier's mass is the harmonic mean over directions.", "The distance to the next band is the least at one k-point, among the states within 0.1 eV of the edge.", "A density-of-states mass is that of one band with both spins which would hold as many carriers.", "The moments are held in their order, which a real crystal may have lost at 300 K. Another order, even of nearly the same energy, can halve or double a heavy mass.", "These masses can depend strongly on the U, and with the same U two codes differed by a quarter in one of our tests. Real carriers in such a crystal may hop as small polarons, which are left out.", "Coordinates of k are in the reciprocal axes of the conventional cell.", "The remaining notes are on the crystal's structure and ground state.", "r²SCAN+U can choose the wrong magnetic order, or give one to a crystal that really has none.", "A U can give moments to a compound with one d electron that really has none, as it does the metal SrVO₃, and VO₂, whose ions really pair."], "caution": "Some of these results are doubtful; see the notes after them.", "structure": {"cell": {"a": 11.137, "b": 6.19, "c": 4.872, "beta": 111.26}, "sites": [["Ca", "4i", 0.2758, 0, 0.8403], ["V", "2a", 0, 0, 0], ["V", "4h", 0, 0.2707, 0.5], ["O", "4i", 0.0996, 0, 0.3934], ["O", "4i", 0.3975, 0, 0.5454], ["O", "8j", 0.1039, 0.2183, 0.8867]], "relaxed_in": "r²SCAN+U (U = 1 eV on V)", "starting_structure": "a calculated one from the Materials Project"}, "values": {"electron_mass_mₑ": 2.3, "electron_masses_by_direction_mₑ": {"at 9° from c": 1.6, "along b": 2.2, "at 9° from the normal to the bc plane": 5.4}, "electron_density_of_states_mass_mₑ": 1.5, "effective_density_of_conduction_states_at_300_K_per_cm3": 4.8e+19, "conduction_bottom_at": "zone-boundary point k = (0, 0, 0.5)", "distance_to_the_next_conduction_band_of_its_spin_eV": 0.48, "distance_to_the_conduction_bottom_of_the_other_spin_eV": 0.67, "hole_mass_mₑ": 4.3, "hole_masses_by_direction_mₑ": {"along b": 1.8, "at 2° from c": 10, "at 2° from the normal to the bc plane": 32}, "hole_density_of_states_mass_mₑ": 5.0, "effective_density_of_valence_states_at_300_K_per_cm3": 2.8e+20, "valence_top_at": "near k = (0, 0.51, 0.5)", "distance_to_the_next_valence_band_of_its_spin_eV": 0.03, "distance_to_the_valence_top_of_the_other_spin_eV": 1.67}, "ground_state": {"method": "r²SCAN+U", "program": "dft", "energy_above_hull_meV_per_atom": 23, "magnetic_order": "ferromagnetic", "kind_of_order_is_decided_in_this_method": false}, "notes_on_the_results": {"notes": ["The gap of these bands, 0.96 eV, is well under HSE06's, 2.45, but HSE06 can overstate the gaps of such compounds, so either may be the nearer.", "The remaining notes are on the crystal's structure and ground state.", "The magnetic order is undecided, since the lowest states are too close to rank with confidence.", "The gap depends on the order: in r²SCAN+U and on the same k-points, another state, with opposed spins and no net moment, has a gap that is 0.08 eV wider."], "on_the_method": {"known_error": "We have no test on magnets or on bands as narrow as its holes', whose masses depend strongly on the functional and the U, and whose real carriers often hop as small polarons."}}, "run_times": {"this_property": ["r²SCAN+U single point with band energies, 6 runs (13 atoms, 256 k-points, spin-polarised): from 12 s (bands at 114 k-points) to 39 s (bands at 320 k-points) on 16 vCPUs, summing to 2.6 min.", "BoltzTraP2, band interpolation and Boltzmann transport (13 atoms, 5 bands, 463 irreducible k-points): 10 s on 4 vCPUs (AMD EPYC).", "Together these used 43 vCPU-minutes."]}}